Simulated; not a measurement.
{"formula": "Sr3InCrO6", "space_group": "R-3c", "property": "effective masses", "method": {"name": "r²SCAN+U without spin–orbit coupling or phonons, as the bare bands' conductivity masses, averaged over each edge's carriers at 300 K", "program": "The DFT code and BoltzTraP2 26.3.1"}, "notes": ["A carrier's mass is the harmonic mean over directions.", "The distance to the next band is the least at one k-point, among the states within 0.1 eV of the edge.", "Spin–orbit coupling on its heavy atoms can change the masses markedly.", "The moments are held in their order, which a real crystal may have lost at 300 K. Another order, even of nearly the same energy, can halve or double a heavy mass.", "These masses can depend strongly on the U, and with the same U two codes differed by a quarter in one of our tests. Real carriers in such a crystal may hop as small polarons, which are left out.", "Coordinates of k are in the reciprocal axes of the conventional cell.", "The remaining notes are on the crystal's structure and ground state.", "In our tests on oxides, the gap in r²SCAN with a U missed measured ones by 0.5 eV on average, and was about as often too wide as too narrow.", "r²SCAN+U can choose the wrong magnetic order, or give one to a crystal that really has none."], "caution": "Some of these results are doubtful; see the notes after them.", "values": {"electron_mass_mₑ": 0.45, "electron_masses_by_direction_mₑ": {"in the ab plane": 0.52, "along c": 0.35}, "electron_density_of_states_mass_mₑ": 0.44, "effective_density_of_conduction_states_at_300_K_per_cm3": 7.4e+18, "conduction_bottom_at": "Γ", "distance_to_the_next_conduction_band_of_its_spin_eV": 1.17, "hole_mass_mₑ": 17, "hole_masses_by_direction_mₑ": {"in the ab plane": 17, "along c": 16}, "hole_density_of_states_mass_mₑ": 23, "effective_density_of_valence_states_at_300_K_per_cm3": 2.7e+21, "valence_top_at": "zone-boundary point k = (0, 1, 0.5)", "distance_to_the_next_valence_band_of_its_spin_eV": 0.0}, "structure": {"cell": {"a": 9.693, "c": 11.169}, "sites": [["Sr", "18e", 0.3661, 0, 0.25], ["In", "6a", 0, 0, 0.25], ["Cr", "6b", 0, 0, 0], ["O", "36f", 0.0207, 0.1729, 0.3886]], "relaxed_in": "r²SCAN+U (U = 1 eV on Cr)", "starting_structure": "a calculated one from the Materials Cloud three-dimensional crystals database, as copied in the data set Massive Atomic Diversity"}, "ground_state": {"method": "r²SCAN+U", "program": "dft", "energy_above_hull_meV_per_atom": 0, "magnetic_order": "antiferromagnetic"}, "notes_on_the_results": {"notes": ["Two bands of one spin meet at the valence top.", "HSE06 puts the valence top at zone-boundary point k = (0.5, 0, 0.5), so the holes' masses may differ from these."], "on_the_method": {"known_error": "We have no test on magnets or on bands as narrow as its holes', whose masses depend strongly on the functional and the U, and whose real carriers often hop as small polarons."}}, "run_times": {"this_property": ["r²SCAN+U single point with band energies, 6 runs (22 atoms, 128 k-points, spin-polarised): from 17 s (bands at 27 k-points) to 97 s (bands at 85 k-points) on 16 vCPUs, summing to 5.5 min.", "BoltzTraP2, band interpolation and Boltzmann transport (22 atoms, 8 bands, 374 irreducible k-points): 19 s on 4 vCPUs (AMD EPYC).", "Together these used 88 vCPU-minutes."]}}